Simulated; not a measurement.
{"formula": "Pd3Au2Al2", "space_group": "C2/m", "property": "Mössbauer parameters", "of": {"nucleus": "197Au"}, "method": {"name": "r²SCAN", "program": "dft", "known_error": "Those of linear gold(I) were 11 to 38% too small, and those of square-planar gold(III) up to 1.9 mm/s off, most of all where the measured one is near zero."}, "notes": ["Spin–orbit coupling is left out, which can move the gradients at and beside Au. In our tests it moved some heavy elements' by next to nothing, and Bi's in Bi₂Se₃ by over half."], "structure": {"cell": {"a": 8.822, "b": 3.854, "c": 6.603, "beta": 104.42}, "sites": [["Pd", "2a", 0, 0, 0], ["Pd", "4i", 0.1317, 0, 0.4308], ["Au", "4i", 0.3866, 0, 0.2376], ["Al", "4i", 0.3191, 0, 0.8028]], "relaxed_in": "r²SCAN", "starting_structure": "a calculated one from the Alexandria database"}, "values": {"sites": {"Au": {"isomer_shift_mm_per_s": null, "quadrupole_splitting_mm_per_s": 1.72, "Vzz_1e21_V_per_m2": 14.8, "asymmetry": 0.79, "Vzz_axis": "at 61° to its shortest bond (to Al)"}}}, "ground_state": {"method": "r²SCAN", "program": "dft", "energy_above_hull_meV_per_atom": 77, "magnetic_order": "none"}, "notes_on_the_results": {"notes": ["The parameters are for atoms at rest. Velocities are for the γ ray of 77.3 keV. The splitting has the sign of eQVzz, for the ground level's tabulated quadrupole moment Q of +547 mb (Stone, IAEA, INDC(NDS)-0833, 2021).", "At Au the isomer shift comes out as +2.26 mm/s.", "By Löwdin's projections in the DFT code, Au's d orbitals hold 9.63 electrons, and dxy + dx²−y² − (dxz + dyz)/2 − dz² is −0.02, with z along the axis of Vzz. These counts move charge from anions to cations, so they compare only between sites with like neighbours, and to about 0.03 electron. A positive imbalance makes Vzz more positive, but uneven p orbitals, which aren't counted, often outweigh it.", "The isomer shift is against a source in Pt, from the density at the nucleus by a straight line that is fitted to the measured shifts of 12 sites. It misses those by nearly a fifth of their range, so the shift isn't given as a value."]}, "run_times": {"this_property": ["r²SCAN single point with electric field gradients (7 atoms, 3,750 k-points): 37 s on 16 vCPUs (Intel Xeon).", "r²SCAN single point with electric field gradients on a coarser k-mesh as a check (7 atoms, 1,728 k-points): 93 s on 4 vCPUs (Intel Xeon).", "r²SCAN single point (7 atoms, 810 k-points): 33 s on 4 vCPUs (AMD EPYC).", "Together these used 18 vCPU-minutes."]}}